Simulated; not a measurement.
{"formula": "Zr4Co2Al5", "space_group": "P2/m", "property": "magnetic ground state among collinear orders", "method": {"name": "r²SCAN", "program": "dft", "known_error": "On metals of V to Ni other than oxides and halides in our tests, it told rightly whether a magnet has a net moment or is an antiferromagnet in 82 of 96, made strong magnets' net moments 14% too large on average, and gave moments to 13 of 22 that have no magnetic order. Its competing phases and elements may have used any of our builds. Put on one zero, their energies agreed within 0.13 meV per atom in nine of ten, but about one magnetic run in fifty ended in another state."}, "notes": ["The moments are spins alone, and a site's is that within a sphere whose radius is about 0.4 of its atom's shortest bond.", "A label such as Zr1 counts that element's sites, in the structure's order.", "r²SCAN puts the magnetic metals Cr, Fe and Co too low in energy beside many of their compounds, so one that has been made can seem unstable, most of all where that element is among its competing phases.", "Plain r²SCAN's moments in the antiferromagnetic metals that we tested were about right where the measured ones are large, but 1 to 2 μB too high where those are about 2 μB or less. Plain r²SCAN also gives moments, small or large, to many metals that have no magnetic order."], "caution": "Some of these results are doubtful; see the notes after them.", "values": {"magnetic_order": "antiferromagnetic", "kind_of_order_is_decided_in_this_method": true, "net_moment_μB_per_formula_unit": 0.0, "site_moments_μB": {"Zr1": [0.03, -0.03], "Zr2": [0.06, -0.06], "Co": [0.98, -0.98]}, "list_of_orders": [{"order": "the ground state's order (spins opposed in all of the Co–Co pairs at 2.61 Å, none at 6.46 Å and none at 6.63 Å)", "energy_meV_per_magnetic_atom": -23}, {"order": "spins opposed in all of the Co–Co pairs at 2.61 Å, none at 6.46 Å and all at 6.63 Å", "energy_meV_per_magnetic_atom": -22}, {"order": "spins opposed in all of the Co–Co pairs at 2.61 Å, all at 6.46 Å and all at 6.63 Å", "energy_meV_per_magnetic_atom": -17.7}, {"order": "spins opposed in all of the Co–Co pairs at 2.61 Å, all at 6.46 Å and none at 6.63 Å", "energy_meV_per_magnetic_atom": -16.1}, {"order": "parallel spins (0.7 μB on Co)", "energy_meV_per_magnetic_atom": 0}]}, "structure": {"cell": {"a": 6.986, "b": 3.184, "c": 8.815, "beta": 94.35}, "sites": [["Zr", "2m", 0.2717, 0, 0.5552], ["Zr", "2m", 0.3316, 0, 0.1357], ["Co", "2n", 0.4295, 0.5, 0.3593], ["Al", "1b", 0, 0.5, 0], ["Al", "2n", 0.0512, 0.5, 0.3117], ["Al", "2n", 0.3157, 0.5, 0.8439]], "relaxed_in": "r²SCAN", "starting_structure": "a calculated one from the Alexandria database"}, "ground_state": {"method": "r²SCAN", "program": "dft", "energy_above_hull_meV_per_atom": 126}, "notes_on_the_results": {"notes": ["By their coarse meshes of k-points, the list's energies can be several meV off.", "Spins are opposed in all of the Co–Co pairs at 2.60 Å and in none at 3.18 Å. The spins form (101) layers 2.2 to 3.0 Å apart, two up and two down.", "This is the lowest state found from 17 collinear starts. The list's distances and energies, per Co, are from rougher runs with fewer k-points, on the structure relaxed from parallel spins. With the two compared states relaxed and with the full k-points, this state lies 26 meV per Co below parallel spins. The list leaves out further states, from +0.6 up."]}}